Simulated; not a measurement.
{"formula": "YTaPd2Sn2", "space_group": "Pmn2_1", "property": "Mössbauer parameters", "of": {"nucleus": "119Sn"}, "method": {"name": "r²SCAN", "program": "dft", "known_error": "In our tests its isomer shifts missed 27 measured ones by 0.12 mm/s on average, and its splittings were typically a quarter off, and too large for tin(II)."}, "notes": ["The parameters are for atoms at rest. Velocities are for the γ ray of 23.87 keV. The splitting has the sign of eQVzz, for the excited level's tabulated quadrupole moment Q of −132 mb (Stone, IAEA, INDC(NDS)-0833, 2021). A site's number counts its element's sites in the structure's order.", "The isomer shift is against CaSnO₃ or SnO₂, from the density at the nucleus by a straight line that is fitted to the measured shifts of 27 sites. How well it ranks similar crystals hasn't been tested.", "Spin–orbit coupling is left out, which can move the gradients at and beside Ta and Sn. In our tests it moved some heavy elements' by next to nothing, and Bi's in Bi₂Se₃ by over half.", "The remaining notes are on the crystal's structure and ground state.", "In an intermetallic compound, boride, carbide or silicide of a transition metal, the gap in r²SCAN can be too wide as well as too narrow."], "values": {"sites": {"Sn1": {"isomer_shift_mm_per_s": 1.63, "quadrupole_splitting_mm_per_s": -0.21, "Vzz_1e21_V_per_m2": 2.43, "asymmetry": 0.34, "Vzz_axis": "at 23° to its shortest bond (to Pd)"}, "Sn2": {"isomer_shift_mm_per_s": 1.54, "quadrupole_splitting_mm_per_s": 0.29, "Vzz_1e21_V_per_m2": -3.2, "asymmetry": 0.71, "Vzz_axis": "at 51° to its shortest bond (to Pd)"}}, "mean_isomer_shift_mm_per_s": 1.58}, "structure": {"cell": {"a": 4.489, "b": 9.04, "c": 6.424}, "sites": [["Y", "2a", 0, 0.1213, 0], ["Ta", "2a", 0, 0.6233, 0.0044], ["Pd", "2a", 0, 0.3905, 0.2642], ["Pd", "2a", 0, 0.8535, 0.2375], ["Sn", "2a", 0, 0.1339, 0.4928], ["Sn", "2a", 0, 0.6214, 0.5169]], "relaxed_in": "r²SCAN", "starting_structure": "a calculated one from the Open Quantum Materials Database"}, "ground_state": {"method": "r²SCAN", "program": "dft", "energy_above_hull_meV_per_atom": 45, "magnetic_order": "none"}, "notes_on_the_results": {"notes": ["By Löwdin's projections, Sn1's valence shell holds 1.36 s and 3.17 p electrons, of which the p orbital along the axis of Vzz holds 1.05 electrons, and the two across it 1.06 each on average; Sn2's valence shell holds 1.36 s and 3.12 p electrons, of which the p orbital along the axis of Vzz holds 1.06 electrons, and the two across it 1.03 each on average. These counts move charge from anions to cations, so they compare only between sites with like neighbours, and to about 0.03 electron. In our tests an imbalance of under 0.2 electron followed the gradient poorly. In a few test crystals an s electron was worth about +3.6 mm/s of shift, and a p electron −0.4."]}, "run_times": {"this_property": ["r²SCAN single point with electric field gradients (12 atoms, 140 k-points): 39 s on 4 vCPUs (Intel Xeon).", "r²SCAN single point (12 atoms, 140 k-points): 59 s on 4 vCPUs (Intel Xeon).", "Together these used 6.5 vCPU-minutes."]}}